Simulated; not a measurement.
{"formula": "ZrTi7N8", "space_group": "Fm-3m", "property": "vacancy", "of": {"defect": "Ti vacancy", "site": ["Ti", "24d", 0, 0.25, 0.25], "charge": 0}, "method": {"name": "r²SCAN supercell, relaxed in a fixed cell", "program": "dft", "known_error": "In 25 pure metals the vacancy's energy was 0.3 eV from the measured one on average and up to 1.1 eV off; no alloy or metallic compound was checked, and of magnetic compounds only two oxides, whose O vacancies were 0.3 and 0.9 eV too high."}, "notes": ["It is in a supercell of 96 atoms that repeats every 10.5 Å.", "In the compound the chemical potential of Ti is at most its element's, and wherever it is lower, the vacancy costs less by as much.", "An element's sites are numbered in the order in which the structure lists them."], "structure": {"cell": {"a": 8.569}, "sites": [["Zr", "4a", 0, 0, 0], ["Ti", "4b", 0.5, 0.5, 0.5], ["Ti", "24d", 0, 0.25, 0.25], ["N", "8c", 0.25, 0.25, 0.25], ["N", "24e", 0.2561, 0, 0]], "relaxed_in": "r²SCAN", "starting_structure": "an ordered model of a disordered alloy, made by putting other elements into a structure from the Materials Project or the Crystallography Open Database and relaxing it with the learned potential PET-OMat"}, "values": {"formation_energy_with_its_atom_put_in_its_element_eV": 2.83, "the_same_with_no_atom_moved_eV": 3.76, "element_as": "ω-Ti (space group P6/mmm, lower in r²SCAN than its usual form)", "change_of_net_moment_muB": 0.0}, "ground_state": {"method": "r²SCAN", "program": "dft", "energy_above_hull_meV_per_atom": 33, "magnetic_order": "none"}, "notes_on_the_results": {"notes": ["Of the sites that DFT relaxed, the cheapest is Ti2.", "Relaxing moves the nearest atoms: 6 N by 0.09 Å outwards on average.", "A learned potential (PET-OMat) gave DFT its first guesses, and found no other low minimum by pushing the atoms around this vacancy. Also relaxed: Ti1, 1.02 eV higher (its largest move is Ti's 0.10 Å). That comparison is only on the relaxation's coarser k-points."]}, "run_times": {"this_property": ["The learned potential PET-OMat, relaxations of a supercell with a vacancy (95 atoms, 2 defect positions): 33 s on 16 vCPUs (AMD EPYC).", "r²SCAN relaxation in a fixed cell, 3 runs (3×3×3 k-mesh): from 45 s to 54 s (both of those: 95 atoms, 5 steps) on 16 vCPUs (AMD EPYC), summing to 2.5 min.", "r²SCAN single point, 7 runs (95 atoms): from 32 s (3×3×3 k-mesh) to 2.6 min (180 k-points) on 16 vCPUs (AMD EPYC), summing to 8.4 min.", "r²SCAN single point, 2 runs (16 atoms): 20 s (162 k-points) and 2.0 min (1,080 k-points) on 4 vCPUs.", "Together these used 3.2 vCPU-hours.", "Its runs, timed or not, include those on the perfect crystal, but not any shared ones behind its element's energy."]}}